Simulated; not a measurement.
{"formula": "Ba2SrTi3O9", "space_group": "Cmm2", "property": "effective masses", "method": {"name": "r²SCAN without spin–orbit coupling or phonons, as the bare bands' conductivity masses, averaged over each edge's carriers at 300 K", "program": "The DFT code and BoltzTraP2 26.3.1", "known_error": "In our tests against HSE06 with spin–orbit coupling, r²SCAN's mean masses were 8% off for the electrons of 12 semiconductors and 13% off for the holes of nine, which were mostly too light."}, "notes": ["A carrier's mass is the harmonic mean over directions.", "The distance to the next band is the least at one k-point, among the states within 0.1 eV of the edge.", "Values are capped at 50 mₑ. A heavier mass is only rough, and the interpolation's noise can make it far too light.", "Coordinates of k are in the reciprocal axes of the conventional cell.", "The remaining notes are on the crystal's structure and ground state.", "The gap in r²SCAN is typically 20 to 30% too narrow, by our tests."], "values": {"electron_mass_mₑ": 0.7, "electron_masses_by_direction_mₑ": {"along a": 0.47, "along b": 0.48, "along c": 11}, "electron_density_of_states_mass_mₑ": 1.3, "effective_density_of_conduction_states_at_300_K_per_cm3": 3.5e+19, "conduction_bottom_at": "Γ", "distance_to_the_next_conduction_band_eV": 0.28, "hole_mass_mₑ": 1.5, "hole_masses_by_direction_mₑ": {"along b": 1.0, "along a": 1.0, "along c": "over 50"}, "hole_density_of_states_mass_mₑ": 3.0, "effective_density_of_valence_states_at_300_K_per_cm3": 1.3e+20, "valence_top_at": "zone-boundary point k = (0, 1, 0.5)", "distance_to_the_next_valence_band_eV": 0.13}, "structure": {"cell": {"a": 5.593, "b": 16.755, "c": 4.038}, "sites": [["Ba", "4e", 0, 0.333, 0], ["Sr", "2a", 0, 0, 0.0118], ["Ti", "2b", 0, 0.5, 0.5161], ["Ti", "4e", 0, 0.1647, 0.5159], ["O", "2b", 0, 0.5, 0.971], ["O", "4c", 0.25, 0.25, 0.4844], ["O", "4e", 0, 0.1629, 0.9717], ["O", "8f", 0.2469, 0.0817, 0.4788]], "relaxed_in": "r²SCAN", "starting_structure": "a calculated one from the Materials Project"}, "ground_state": {"method": "r²SCAN", "program": "dft", "energy_above_hull_meV_per_atom": 6, "magnetic_order": "none"}, "notes_on_the_results": {"notes": ["Holes, whose edge lies at the zone-boundary point k = (0, 1, 0.5): 1.03 mₑ along b, 1.04 along a and 61 along c, with a harmonic mean of 1.54. Their density-of-states mass, with all bands and valleys, is 2.97 mₑ. At the edge's own wavevector, the next band lies 0.22 eV lower. Among the states within 0.1 eV of the edge, that vertical distance falls to about 0.13 eV."]}, "run_times": {"this_property": ["r²SCAN single point with band energies (15 atoms, 48 k-points, bands at 60 k-points): 19 s on 4 vCPUs (AMD EPYC).", "r²SCAN single point with band energies, 4 runs (15 atoms, 48 k-points): from 17 s (bands at 253 k-points) to 21 s (bands at 320 k-points) on 16 vCPUs (AMD EPYC), summing to 76 s.", "BoltzTraP2, band interpolation and Boltzmann transport (15 atoms, 7 bands, 550 irreducible k-points): 9 s on 4 vCPUs (AMD EPYC).", "Together these used 22 vCPU-minutes."]}}